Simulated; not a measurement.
{"formula": "C8H12Cl4FeN6", "space_group": "P-1", "property": "Bader charges", "method": {"name": "r²SCAN+rVV10, with Bader's analysis of the density", "program": "our DFT code", "known_error": "In our tests on over 100 crystals, our DFT code's and VASP's mean charges of an element differed by 0.01 e in the median, and by about 0.3 e at most, in perchlorates, where our DFT code's match a calculation with all the electrons."}, "notes": ["Sites are numbered by element in the order of the structure's list, and are given only where an element's atoms differ by 0.05 e or more.", "A Bader charge is not an oxidation state: in a salt it's usually smaller, and in an alloy it also counts how the atoms share the space.", "Our own script averages the atoms' charges, and gives any maximum of the density on a bond between two like atoms of a non-metal or metalloid to those atoms.", "The remaining notes are on the crystal's structure and ground state.", "Without a U, the gap in r²SCAN+rVV10 of a compound with moments on an open d shell can be several times too narrow.", "r²SCAN+rVV10 can choose the wrong magnetic order, or give one to a crystal that really has none."], "values": {"mean_charges_e": {"Fe": 1.48, "C": 0.68, "N": -1.32, "H": 0.33, "Cl": -0.73}, "charges_of_unlike_sites_e": {"C1": 0.51, "C2": 1.15, "C3": 0.45, "C4": 0.62, "H1": 0.5, "H2": 0.13, "H3": 0.5, "H4": 0.51, "H5": 0.18, "H6": 0.15}, "mean_basin_volumes_Å3": {"Fe": 9.8, "C": 8.4, "N": 13.3, "H": 4.0, "Cl": 30.0}}, "structure": {"cell": {"a": 7.131, "b": 7.208, "c": 7.864, "alpha": 114.82, "beta": 110.24, "gamma": 97.71}, "sites": [["Fe", "1a", 0, 0, 0], ["C", "2i", 0.2445, 0.3067, 0.4749], ["C", "2i", 0.3789, 0.7676, 0.4704], ["C", "2i", 0.41, 0.4077, 0.67], ["C", "2i", 0.4465, 0.1366, 0.3291], ["N", "2i", 0.1995, 0.8096, 0.4443], ["N", "2i", 0.2637, 0.1701, 0.3034], ["N", "2i", 0.4043, 0.6308, 0.3049], ["H", "2i", 0.0762, 0.7461, 0.3004], ["H", "2i", 0.0948, 0.3348, 0.4495], ["H", "2i", 0.1885, 0.9172, 0.5731], ["H", "2i", 0.2812, 0.5557, 0.1575], ["H", "2i", 0.403, 0.5214, 0.8093], ["H", "2i", 0.4621, 0.0298, 0.1922], ["Cl", "2i", 0.1193, 0.6869, 0.9153], ["Cl", "2i", 0.2176, 0.1506, 0.8728]], "relaxed_in": "r²SCAN+rVV10", "starting_structure": "a measured one from the Crystallography Open Database"}, "ground_state": {"method": "r²SCAN+rVV10", "program": "our DFT code", "energy_above_hull_meV_per_atom": 159, "magnetic_order": "antiferromagnetic"}, "run_times": {"this_property": ["Our DFT code, r²SCAN+rVV10 single point with Bader charges (62 atoms, 75 k-points, spin-polarised): 96 s on 16 vCPUs (AMD EPYC)."]}}